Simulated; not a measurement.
{"formula": "Tl3VS4", "space_group": "I-43m", "property": "a calculation that gave no result", "of": {"calculation": "band gap's change with temperature"}, "method": {"name": "the non-adiabatic theory of Allen, Heine and Cardona, with r²SCAN's electrons and harmonic phonons from displaced atoms in a supercell", "program": "VASP 6.6.1, and our DFT code for the ground state and the response to a field"}, "notes": ["The remaining notes are on the crystal's structure and ground state.", "The gap in r²SCAN+rVV10 is typically 20 to 30% too narrow, by our tests."], "structure": {"cell": {"a": 7.503}, "sites": [["Tl", "6b", 0, 0.5, 0.5], ["V", "2a", 0, 0, 0], ["S", "8c", 0.1657, 0.1657, 0.1657]], "relaxed_in": "r²SCAN+rVV10", "starting_structure": "a measured one from the Crystallography Open Database"}, "ground_state": {"method": "r²SCAN+rVV10", "program": "our DFT code", "energy_above_hull_meV_per_atom": 0, "magnetic_order": "none"}, "notes_on_the_results": {"notes": ["In r²SCAN it has a phonon of next to no energy away from Γ, so there are no harmonic vibrations to average over. So soft a mode depends on the functional and the meshes, and needn't mean that the crystal distorts. That phonon's wave vector is (1, 0, 0), in the reciprocal axes of the cell that is given.", "The vibrations are calculated without rVV10, in the cell that was relaxed with it, so this may come from the calculation and not from the crystal."]}, "run_times": {"this_calculation": ["Our DFT code, r²SCAN single point (8 atoms, 5×5×5 k-mesh): 4 s on 4 vCPUs (AMD EPYC).", "Our DFT code, r²SCAN DFPT permittivity and Born charges with their ground state (8 atoms, 5×5×5 k-mesh, further k-points of its own for the field's response): 11 s on 4 vCPUs (AMD EPYC).", "The learned potential PET-OMAD, relaxation, and quasi-harmonic phonons in supercells (8-atom unit cell): 52 s on 4 vCPUs (AMD EPYC).", "The learned potential PET-MAD, relaxation, and quasi-harmonic phonons in supercells (8-atom unit cell): 1.7 min on 4 vCPUs (AMD EPYC)."]}}